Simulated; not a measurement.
{"formula": "CoSn", "space_group": "P6/mmm", "property": "magnetic ground state among collinear orders", "method": {"name": "r²SCAN", "program": "dft", "known_error": "On metals of V to Ni other than oxides and halides in our tests, it told rightly whether a magnet has a net moment or is an antiferromagnet in 82 of 96, made strong magnets' net moments 14% too large on average, and gave moments to 13 of 22 that have no magnetic order."}, "notes": ["The moments are spins alone, and a site's is that within a sphere whose radius is about 0.4 of its atom's shortest bond.", "r²SCAN puts the magnetic metals Cr, Fe and Co too low in energy beside many of their compounds, so one that has been made can seem unstable, most of all where that element is among its competing phases. r²SCAN puts grey tin, the reference for Sn, about 0.1 eV per atom too far below white tin, the metal (against the real difference in Mehl et al., arXiv:2010.07168). So a metal's formation energy can be about 0.1 eV too high for each Sn atom, as our fit to measured intermetallics also finds, with a wide scatter. That changes its energy above the hull only where elemental Sn is a competing phase.", "r²SCAN can give a metal moments that are too large, or that the real one lacks, and can choose the wrong order."], "caution": "Some of these results are doubtful; see the notes after them.", "values": {"magnetic_order": "antiferromagnetic", "kind_of_order_is_decided_in_this_method": true, "net_moment_μB_per_formula_unit": 0.0, "site_moments_μB": {"Co": [1.11, -1.11]}, "list_of_orders": [{"order": "the ground state's order (spins opposed in 2/3 of the Co–Co pairs at 2.63 Å, all at 4.29 Å, 2/3 at 4.55 Å and none at 5.26 Å)", "energy_meV_per_magnetic_atom": -66}, {"order": "spins opposed in 2/3 of the Co–Co pairs at 2.63 Å, all at 4.29 Å, 1/3 at 4.55 Å and 2/3 at 5.26 Å (0.8 μB on Co)", "energy_meV_per_magnetic_atom": -41}, {"order": "spins opposed in none of the Co–Co pairs at 4.29 Å and 2/3 at 5.26 Å (0.2 μB on only 1/3 of the Co)", "energy_meV_per_magnetic_atom": -28}, {"order": "spins opposed in none of the Co–Co pairs at 2.63 Å, all at 4.29 Å, none at 4.55 Å and none at 5.26 Å", "energy_meV_per_magnetic_atom": -24}, {"order": "parallel spins", "energy_meV_per_magnetic_atom": 0}]}, "structure": {"cell": {"a": 5.256, "c": 4.289}, "sites": [["Co", "3f", 0.5, 0, 0], ["Sn", "1a", 0, 0, 0], ["Sn", "2d", "1/3", "2/3", 0.5]], "relaxed_in": "r²SCAN", "starting_structure": "a calculated one from the Materials Project"}, "measured": ["Measurements find no magnetic order, by magnetic susceptibility, on a single crystal (Liu et al., arXiv:2001.11738, 2020)."], "ground_state": {"method": "r²SCAN", "program": "dft", "energy_above_hull_meV_per_atom": 52}, "notes_on_the_results": {"notes": ["By their coarse meshes of k-points, the list's energies can be several meV off.", "Learned potentials relaxed some other structures of this formula and put them higher, and DFT didn't calculate them, so one may still be lower.", "Spins are opposed in 2/3 of the Co–Co pairs at 2.63 Å.", "This is the lowest state found from 14 collinear starts. The list's distances and energies, per Co, are from rougher runs with fewer k-points, on one structure close to the final one. With the two compared states relaxed and with the full k-points, this state lies 27 meV per Co below the state without moments. The list leaves out further states, from −21 up.", "By our own fit to the orders' energies, the Co–Co pairs at 2.63 Å favour opposed spins, yet this order has 1/3 of them parallel. So a non-collinear order, which this search leaves out, is likely to be lower.", "In its magnetic order, a distortion strains the crystal by up to 1.6% and shifts atoms by up to 0.02 Å, which is averaged out in the structure that is given.", "Its bands and formation energy have no values with spin–orbit coupling, since the further runs for that didn't find the crystal's magnetic state again.", "Their spin moments in μB with the coupling, and in brackets without it, are: Co 1.11 (1.11)."]}}